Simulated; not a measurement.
{"formula": "AgNi(SO4)2", "space_group": "P-1", "property": "orbital make-up of the electronic states", "method": {"name": "r²SCAN+U (U = 2.4 eV on Ni), with Löwdin's projections of the states", "program": "our DFT code", "known_error": "In our tests on eleven compounds of Cr to Ni, VASP's U, which acts on other orbitals than our DFT code's, gave the d states 1 to 9 points more of the valence edge, in one made the lowest empty state another band's, and moved the d states' centre up by up to 0.4 eV and the anion's p down by up to 0.6 in the five where those were compared, while another choice of orbitals often changes a share by 10 to 60% of itself."}, "notes": ["Our DFT code projects the states on free atoms' orbitals, made orthogonal by Löwdin's method, and our own script averages over energy, so counts and shares are approximate.", "A shell's centre is the mean energy of the middle 80% of its filled states, over all its element's atoms, and its marks are the means around their 10% and 90% points. Its count includes its share of the bonds, so a formally empty shell has one too.", "What a shell has below the lowest energy that is counted, as in the 2s bands of N, O and F, is left out, so its count can be short.", "Energies are from the valence-band top, and states are counted down to −12 eV. A shell may have gaps between its marks, so its centre is a mean and needn't be a level. Weight in a distant band can pull a mark far out, and the centre too.", "The U lowers the filled states of the shell that it acts on and raises the empty ones, so these figures depend on its size.", "The shares of the highest filled and the lowest empty state are means over any states that are degenerate with them. Those within 0.3 eV can differ, since a flatter band nearby can outweigh that state.", "The rest of the states lies in shells that aren't named, such as most elements' outer s, or in no orbital, as between the atoms. Most metals' empty p shells aren't projected on, so their neighbours' counts and shares take in part of that weight.", "The remaining notes are on the crystal's structure and ground state.", "In our tests on oxides of divalent Mn or Ni, the gap in r²SCAN with a U was mostly too narrow, by up to 1.8 eV.", "r²SCAN+U can choose the wrong magnetic order, or give one to a crystal that really has none."], "caution": "The crystal's structure or ground state is in some doubt; see the notes after the results.", "structure": {"cell": {"a": 4.805, "b": 8.268, "c": 8.412, "alpha": 114.94, "beta": 96.77, "gamma": 91.2}, "sites": [["Ag", "2i", 0.1608, 0.2052, 0.0074], ["Ni", "2i", 0.2219, 0.7236, 0.4522], ["S", "2i", 0.2369, 0.028, 0.306], ["S", "2i", 0.3283, 0.5335, 0.742], ["O", "2i", 0.0239, 0.4976, 0.745], ["O", "2i", 0.0943, 0.1877, 0.3985], ["O", "2i", 0.0984, 0.8644, 0.3033], ["O", "2i", 0.1979, 0.9889, 0.1095], ["O", "2i", 0.3696, 0.6192, 0.6258], ["O", "2i", 0.4392, 0.6613, 0.9298], ["O", "2i", 0.4616, 0.9509, 0.6339], ["O", "2i", 0.47, 0.3676, 0.6956]], "relaxed_in": "r²SCAN+U (U = 2.4 eV on Ni)", "starting_structure": "a calculated one from the Alexandria database"}, "values": {"filled_shells": {"Ag 4d": {"electrons_per_atom": 9.5, "centre_eV": -2.43, "lower_mark_eV": -4.4, "upper_mark_eV": -1.2}, "Ni 3d": {"electrons_per_atom": 8.2, "centre_eV": -2.46, "lower_mark_eV": -5.1, "upper_mark_eV": -0.9}, "S 3p": {"electrons_per_atom": 1.2, "centre_eV": -6.45, "lower_mark_eV": -7.5, "upper_mark_eV": -3.1}, "O 2p": {"electrons_per_atom": 4.9, "centre_eV": -3.33, "lower_mark_eV": -7.4, "upper_mark_eV": -0.5}}, "shares_within_0.3_eV_of_the_valence_band_top_percent": {"O 2p": 81, "Ni 3d": 10, "Ag 4d": 8, "the rest": 2}, "shares_within_0.3_eV_of_the_conduction_band_bottom_percent": {"O 2p": 56, "Ag 4d": 36, "Ni 3d": 2, "the rest": 5}, "shares_of_the_highest_filled_state_percent": {"O 2p": 77, "Ni 3d": 13, "Ag 4d": 8, "the rest": 2}, "shares_of_the_lowest_empty_state_percent": {"O 2p": 55, "Ag 4d": 38, "Ni 3d": 1, "S 3p": 1, "the rest": 5}}, "ground_state": {"method": "r²SCAN+U", "program": "our DFT code", "energy_above_hull_meV_per_atom": 44, "magnetic_order": "antiferromagnetic"}, "notes_on_the_results": {"notes": ["The remaining notes are on the crystal's structure and ground state.", "The crystal's relaxation began in space group R-3 with 12 atoms in the primitive cell, and didn't keep that symmetry.", "The crystal lies 44 meV per atom above another structure of this formula, one from our own calculations in space group P-1 too but with its atoms arranged differently.", "Against the structure on which the magnetic orders were first compared, the lowest one's relaxation shifts atoms by up to 0.64 Å.", "The electrons with a U may settle in several states, and this is the lowest that a search found in this cell."]}, "run_times": {"this_property": ["Our DFT code, r²SCAN+U single point with density of states (48 atoms, 4×4×4 k-mesh, 448-point k-mesh for the density of states, spin-polarised): 6.7 min on 16 vCPUs (AMD EPYC)."]}}